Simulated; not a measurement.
{"formula": "SrIrSb2", "space_group": "Cmcm", "property": "plasma frequency and Fermi velocity", "method": {"name": "r²SCAN+rVV10", "program": "The DFT code and BoltzTraP2 26.3.1", "known_error": "In our tests on 28 metals, its plasma frequencies missed the measured ones by 13% in the median and were mostly too high, most of all in the magnets Fe and FeSn, at 1.7 and 2.6 times the measured."}, "notes": ["BoltzTraP2 interpolated the bands from 3230 irreducible k-points. The sums over the Fermi surface are at 300 K, without spin–orbit coupling. The plasma frequency is Drude's, unscreened. All electrons are taken to have one mean free path λ, which isn't calculated. Correlations that make electrons heavier are left out."], "structure": {"cell": {"a": 4.665, "b": 18.349, "c": 4.808}, "sites": [["Sr", "4c", 0, 0.1092, 0.25], ["Ir", "4c", 0, 0.3143, 0.25], ["Sb", "4c", 0, 0.4546, 0.25], ["Sb", "4c", 0, 0.7478, 0.25]], "relaxed_in": "r²SCAN+rVV10", "starting_structure": "a calculated one from the Alexandria database"}, "values": {"plasma_frequency_eV": 3.52, "rms_fermi_velocity_1e5_m_per_s": 5.38, "resistivity_times_mean_free_path_1e-16_ohm_m2": 23.6, "lowest_plasma_frequency_eV": 2.49, "highest_plasma_frequency_eV": 4.58, "resistivity_times_mean_free_path_along_best_axis_1e-16_ohm_m2": 16.2, "resistivity_times_mean_free_path_along_worst_axis_1e-16_ohm_m2": 38.4}, "ground_state": {"method": "r²SCAN+rVV10", "program": "dft", "energy_above_hull_meV_per_atom": 56, "magnetic_order": "none"}, "notes_on_the_results": {"notes": ["The plasma frequency is 4.58 eV along a, 3.15 along c and 2.49 along b, with a root mean square of 3.52. On their own k-mesh, these sums have 0.42 states per eV and atom at the Fermi level.", "The resistivity times λ is 16.2 × 10⁻¹⁶ Ω m² along a, 25.3 along c and 38.4 along b, with a harmonic mean of 23.6."]}, "run_times": {"this_property": ["r²SCAN+rVV10 single point with band energies, 10 runs (8 atoms, 216 k-points): from 9 s (bands at 79 k-points) to 30 s (bands at 1,615 k-points) on 16 vCPUs (AMD EPYC), summing to 2.8 min.", "BoltzTraP2, band interpolation and Boltzmann transport, 4 runs (8 atoms, 5 bands): from 5 s (79 irreducible k-points) to 15 s (1,224 irreducible k-points) on 4 vCPUs (AMD EPYC), summing to 32 s.", "BoltzTraP2, band interpolation and Boltzmann transport (8 atoms, 5 bands, 3,230 irreducible k-points): 40 s on 32 vCPUs (AMD EPYC).", "Together these used 67 vCPU-minutes."]}}